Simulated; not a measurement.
{"formula": "GeSi", "space_group": "P-3m1", "property": "lattice thermal conductivity", "of": {"temperature_K": 300}, "method": {"name": "the phonons' Boltzmann equation with three-phonon, four-phonon and isotope scattering, and wave-like tunnelling between branches, on forces from r²SCAN", "program": "The DFT code, phono3py 4.13 and FourPhonon 1.3, with our own scripts for the force constants", "known_error": "In our test of r²SCAN near 300 K on 44 crystals that are bonded in three dimensions, it lay typically 13% above single crystals' measured values and 50% above polycrystals', and one in ten was off by a factor of 2."}, "notes": ["Ge and Si are ordered here on sites with like surroundings, over which a real sample may mix them at random. The conductivity is the ordered model's. Scattering by disorder is left out, so the disordered alloy's may be several times lower, above all where it mixes unlike masses.", "The conductivity is a mean over directions, for the perfect lattice as it is at 0 K, whether or not that survives to this temperature.", "The force constants were fitted to the forces in 108 randomly displaced supercells, with Born charges found by perturbation theory with r²SCAN.", "The strongest bonds set the cubic forces' share, which says little of a loosely held atom.", "The carriers' medians are weighted by the heat that each mode carries, and that of the free path needn't be the product of the other two. These medians follow whichever modes still carry the heat, so more scattering can raise them.", "Branches are counted from the lowest at each wavevector.", "The phonons' mesh has 3,971 wavevectors, and a listed mode's share of the heat is that of all its equivalent wavevectors together. The modes nearest Γ also stand for the longer waves that the mesh misses, so their shares, and those of the lowest frequencies, depend on the mesh.", "The grains' walls are taken to scatter every phonon. The values by axis within one grain include tunnelling.", "Wavevectors q are in the reciprocal axes of the conventional cell."], "caution": "The crystal's structure or ground state is in some doubt; see the notes after the results.", "values": {"conductivity_W_per_m_K": 66, "conductivity_by_axis_W_per_m_K": {"a": 73, "b": 73, "c": 52}, "isotopically_pure_conductivity_W_per_m_K": 75, "conductivity_in_100_nm_grains_W_per_m_K": 22, "conductivity_by_axis_within_one_100_nm_grain_W_per_m_K": {"a": 27, "b": 27, "c": 12}, "frequency_below_which_heat_is_carried_in_100_nm_grains_cm-1": {"50%": 118, "90%": 239}, "percent_of_heat_by_the_lowest_three_branches_in_100_nm_grains": 52, "lattice_thermal_diffusivity_mm2_per_s": 39, "isochoric_heat_capacity_MJ_per_m3_K": 1.67, "heat_carriers": {"median_free_path_nm": 240, "median_speed_km_per_s": 3.4, "median_lifetime_ps": 80, "percent_of_heat_capacity_that_carries_half_the_heat": 1.3}, "frequency_below_which_heat_is_carried_cm-1": {"50%": 64, "90%": 177}, "percent_of_heat_by_frequency_cm-1": {"0 to 25": 9, "25 to 50": 31, "50 to 75": 15, "75 to 100": 14, "100 to 125": 9, "125 to 150": 5, "150 to 175": 6, "175 to 200": 4, "200 to 225": 2, "over 225": 5}, "percent_of_heat_by_branch": {"1": 26, "2": 28, "3": 23, "4": 11, "5": 8, "6": 3, "7 to 12": 2}, "modes_that_carry_the_most_heat": [{"branch": 3, "at": "q = (1/19, 0, 0)", "equivalent_wavevectors": 6, "frequency_cm-1": 34, "speed_km_per_s": 6.2, "lifetime_ps": 560, "percent_of_heat": 4.6}, {"branch": 3, "at": "q = (0, 0, 1/11)", "equivalent_wavevectors": 2, "frequency_cm-1": 33, "speed_km_per_s": 7.0, "lifetime_ps": 1300, "percent_of_heat": 4.3}, {"branch": 1, "at": "q = (1/19, 0, 0)", "equivalent_wavevectors": 6, "frequency_cm-1": 18, "speed_km_per_s": 3.5, "lifetime_ps": 1600, "percent_of_heat": 4.0}, {"branch": 2, "at": "q = (1/19, 0, 0)", "equivalent_wavevectors": 6, "frequency_cm-1": 20, "speed_km_per_s": 3.6, "lifetime_ps": 860, "percent_of_heat": 2.4}, {"branch": 3, "at": "q = (0, 1/19, 1/11)", "equivalent_wavevectors": 6, "frequency_cm-1": 43, "speed_km_per_s": 5.9, "lifetime_ps": 350, "percent_of_heat": 2.2}, {"branch": 2, "at": "q = (1/19, 0, 1/11)", "equivalent_wavevectors": 6, "frequency_cm-1": 30, "speed_km_per_s": 4.1, "lifetime_ps": 710, "percent_of_heat": 2.2}, {"branch": 2, "at": "q = (0, 1/19, 1/11)", "equivalent_wavevectors": 6, "frequency_cm-1": 30, "speed_km_per_s": 4.1, "lifetime_ps": 710, "percent_of_heat": 2.1}, {"branch": 2, "at": "q = (1/19, 1/19, 1/11)", "equivalent_wavevectors": 12, "frequency_cm-1": 39, "speed_km_per_s": 3.8, "lifetime_ps": 440, "percent_of_heat": 1.9}], "heat_capacity_weighted_anharmonic_linewidth_percent_of_frequency": 0.32, "cubic_forces_at_classical_thermal_displacements_percent_of_harmonic": 14, "four_phonon_percent_of_heat_carrying_phonons_scattering": 7, "tunnelling_percent_of_conductivity": 0}, "structure": {"cell": {"a": 3.908, "c": 6.463}, "sites": [["Ge", "2d", "1/3", "2/3", 0.0677], ["Si", "2d", "1/3", "2/3", 0.4413]], "relaxed_in": "r²SCAN", "starting_structure": "a calculated one from the Alexandria database"}, "ground_state": {"method": "r²SCAN", "program": "dft", "energy_above_hull_meV_per_atom": 27, "magnetic_order": "none"}, "notes_on_the_results": {"notes": ["The conductivity would be 8% higher without four-phonon scattering, and 4% lower in the relaxation-time approximation.", "Our own correction for the longest sound waves, which phono3py's mesh samples poorly, gives 12% of the conductivity.", "By the fitted force constants, the lowest optical mode at Γ is 85 cm⁻¹, moving the atoms mostly perpendicular to c, with 72% of its kinetic energy on Si and 28% on Ge; and the lowest mode of the waves that double the cell, at A, is 56 cm⁻¹, moving the atoms mostly perpendicular to c, with 100% of its kinetic energy on Ge. A mode can be low because its atoms are heavy, so these shares needn't show which atom is held most loosely.", "A separate calculation of its harmonic spectrum, by frozen waves, found no imaginary mode at its own wavevectors.", "The remaining notes are on the crystal's structure and ground state.", "Another structure of this formula, one from the Materials Project in space group P2_1, lies 19 meV per atom below the crystal.", "In r²SCAN, a gap as narrow as this crystal's is often half the real one, or less."]}, "run_times": {"this_property": ["Drawing of randomly displaced supercells: 1 s on 4 vCPUs (AMD EPYC).", "r²SCAN single point, 110 runs: from 5 s (20 atoms, 48 k-points) to 30 s (32 atoms, 60 k-points) on 16 vCPUs (AMD EPYC), summing to 24 min.", "r²SCAN single point, 2 runs (16 atoms, 49 k-points): 15 to 17 s each on 4 vCPUs (AMD EPYC).", "r²SCAN DFPT permittivity and Born charges with their ground state (4 atoms, 450 k-points, further k-points of its own for the field's response): 29 s on 16 vCPUs (AMD EPYC).", "phono3py and FourPhonon, phonon Boltzmann transport with three-phonon scattering and randomly sampled four-phonon processes, after a fit of force constants to given forces (4 atoms, 3,971 three-phonon q-points): 5.4 min on 16 vCPUs (AMD EPYC).", "Together these used 7.9 vCPU-hours."]}}